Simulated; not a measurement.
{"formula": "Zr5Si2Bi2", "space_group": "Cmce", "property": "electric field gradients and quadrupole couplings", "method": {"name": "r²SCAN", "program": "dft", "known_error": "In our tests on 74 crystals, 83 quadrupole couplings of various elements lay typically 10% from the measured ones, and within 25% four times in five, though small ones can be far off."}, "notes": ["The gradients are for atoms at rest. Vzz is the tensor's principal value of largest size. A coupling is the size of eQVzz/h, for the isotope's tabulated quadrupole moment Q (Stone, IAEA, INDC(NDS)-0833, 2021, and for Bi arXiv:2503.19488). A site's number counts its element's sites in the structure's order. The gradients are calculated with harder PAW data than usual, which can change the gradients at elements other than Bi by about a tenth.", "Spin–orbit coupling is left out, which can move the gradients at and beside Bi. In our tests it moved some heavy elements' by next to nothing, and Bi's in Bi₂Se₃ by over half."], "caution": "Some of these results are doubtful; see the notes after them.", "structure": {"cell": {"a": 14.643, "b": 7.321, "c": 7.27}, "sites": [["Zr", "4a", 0, 0, 0], ["Zr", "16g", 0.1185, 0.1666, 0.3286], ["Si", "8f", 0, 0.1231, 0.6224], ["Bi", "8d", 0.211, 0, 0]], "relaxed_in": "r²SCAN", "starting_structure": "a calculated one from the Alexandria database"}, "values": {"sites": {"Zr1": {"Vzz_1e21_V_per_m2": 8.64, "asymmetry": 0.12, "isotope": "91Zr", "quadrupole_coupling_size_MHz": 36.8, "highest_NQR_line_MHz": 11.0}, "Zr2": {"Vzz_1e21_V_per_m2": 0.36, "asymmetry": 0.76, "isotope": "91Zr", "quadrupole_coupling_size_MHz": 1.52, "highest_NQR_line_MHz": 0.419}, "Si": {"Vzz_1e21_V_per_m2": 2.17, "asymmetry": 0.24}, "Bi": {"Vzz_1e21_V_per_m2": 17.7, "asymmetry": 0.35, "Vzz_axis": "at 79° to its shortest bond (to Zr)", "isotope": "209Bi", "quadrupole_coupling_size_MHz": 180, "highest_NQR_line_MHz": 29.7}}}, "ground_state": {"method": "r²SCAN", "program": "dft", "energy_above_hull_meV_per_atom": 0, "magnetic_order": "none"}, "notes_on_the_results": {"notes": ["By Löwdin's projections, Bi's p orbital along the axis of Vzz holds 1.20 electrons, and the two across it 1.25 each on average. These counts move charge from anions to cations, so they compare only between sites with like neighbours, and to about 0.03 electron. In our tests an imbalance of under 0.2 electron followed the gradient poorly.", "At Zr1, Zr2 and Si, a coarser mesh of k-points may change the gradient by up to a quarter, or by 0.04 × 10²¹ V/m² where it is small."]}, "run_times": {"this_property": ["r²SCAN single point with electric field gradients, 2 runs (18 atoms, 800 eV cutoff): 42 s (256 k-points) and 58 s (504 k-points) on 16 vCPUs (AMD EPYC).", "r²SCAN single point (18 atoms, 256 k-points): 30 s on 16 vCPUs (Intel Xeon).", "Together these used 35 vCPU-minutes."]}}